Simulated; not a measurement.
{"formula": "In2AsP", "space_group": "I-42d", "property": "point defect", "of": {"defect": "C on P's site"}, "method": {"name": "r²SCAN+rVV10 supercell at one k-point, searched from several starting structures in PBEsol, corrected for its size, and set against HSE06's band edges", "program": "VASP 6.6.1, with our DFT code for the band edges and the permittivity, and pydefect 0.10.1 for the correction", "known_error": "Twenty-four acceptors' levels were 0.26 eV from measured ones on average, and mostly too deep; formation energies were 0.5 eV off for Schottky and Frenkel pairs, nearly all in halides, and a like calculation of neutral oxygen vacancies was 0.8 eV off."}, "notes": ["Charges from +1 to −1 were calculated, in a supercell of 48 atoms whose images lie 11.2 Å apart. There, at one mean-value k-point, away from Γ, VASP relaxed eight defect structures with PBEsol, and then, with r²SCAN+rVV10, the best at each charge that the defect held. A relaxation stops, often at its first step in the second functional, once it is predicted to gain under 4 meV more in the first or 8 meV in the second, and that gain is counted. One that runs out of steps may have up to 50 meV left. The size correction (after Kumagai and Oba) uses a static permittivity of 13.9.", "Only the nearest neighbours are listed, so longer bonds may be left out."], "caution": "Some of these results are doubtful; see the notes after them.", "values": {"host_band_gap_eV": 0.91, "stable_charges": [0, -1], "transition_levels": [{"charges": "0/-1", "above_valence_band_eV": 0.03, "below_conduction_band_eV": 0.88, "kind": "shallow acceptor"}], "formation_energy_with_fermi_level_at_valence_band_top_eV": {"0": 2.9, "-1": 2.92}, "formation_energy_with_fermi_level_in_mid_gap_eV": 2.47, "growth_for_these_energies": {"favours_the_defect": "most", "chemical_potentials_from_elements_at_0_K_eV": {"C": 0.0, "P": -0.7}, "in_equilibrium_with": ["elemental C", "elemental In", "solid InAs from the Materials Project"]}}, "structure": {"cell": {"a": 5.984, "c": 11.958}, "sites": [["In", "8d", 0.2606, 0.25, 0.125], ["As", "4a", 0, 0, 0], ["P", "4b", 0, 0, 0.5]], "relaxed_in": "r²SCAN+rVV10", "starting_structure": "a calculated one from the Alexandria database"}, "ground_state": {"method": "r²SCAN+rVV10", "program": "our DFT code", "energy_above_hull_meV_per_atom": 2, "magnetic_order": "none"}, "notes_on_the_results": {"notes": ["Aligned by the mean electrostatic potential, HSE06's valence-band top lies 0.18 eV below r²SCAN+rVV10's, and its conduction-band bottom 0.14 eV above r²SCAN+rVV10's, whose gap is 0.59 eV with the supercell's settings. Unless it is said below, a deep level stays put while those edges move, so its depth changes by that edge's shift.", "The level (0/−1) is shallow: no deeper state of its hole was found by a search that began in PBEsol, and a hydrogen-like model with a calculated band mass of 0.37 free-electron masses binds it by roughly 0.026 eV.", "At a charge of −1, it has 4 In at 2.22 Å, where P had 4 In at 2.55 Å.", "These energies put the crystal 2 meV per atom above its competing phases of other formulas, which is within the functional's error, so it is taken as level with them, which narrows the chemical potentials' range or fixes them.", "With the Fermi level at the valence-band top, the formation energy is 4.34 eV at a charge of +1. By these runs that charge is never stable, and in a larger cell the defect may not keep it.", "The remaining notes are on the crystal's structure and ground state.", "At its size, the gap in r²SCAN+rVV10 is typically 20 to 40% too narrow, by our tests, and can be under half the real one."]}, "run_times": {"this_property": ["Our DFT code, r²SCAN single point, 2 runs (8 atoms): 8 s (75 k-points) and 11 s (200 k-points) on 4 vCPUs (AMD EPYC).", "Our DFT code, r²SCAN single point with band energies, 3 runs (8 atoms): from 8 s (147 k-points, bands at 3 k-points) to 22 s (147 k-points, bands at 70 k-points) on 4 vCPUs (AMD EPYC), summing to 42 s.", "Our DFT code, HSE06 single point (8 atoms, 75 k-points): 27 s on 16 vCPUs (AMD EPYC).", "Our DFT code, r²SCAN DFPT Γ-point phonons, permittivity and Born charges with their ground state (8 atoms, 200 k-points, further k-points of its own for the field's response): 44 s on 16 vCPUs (AMD EPYC).", "pydefect, finite-size charge corrections, 7 runs: 2 s each on 4 vCPUs (AMD EPYC), summing to 14 s.", "Its runs, timed or not, include those on the perfect crystal, and any on an element, but not those behind its hull of competing phases."]}}